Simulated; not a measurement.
{"material": "amorphous Zn₀.₉Zr₀.₁O₁.₁ on 4H-SiC", "family": "amorphous insulators on GaN and silicon carbide", "design": {"channel": "4H-SiC", "host": "Zn", "guest": "Zr", "share": 0.1, "nitrogen": 0}, "what": "one cell of amorphous Zn₀.₉Zr₀.₁O₁.₁", "formula": "Zn58Zr6O70", "method": "Quenched from the melt with the learned potential PET-MAD, which also gave the vibrations, and relaxed with its cell in r²SCAN (our DFT code). The gap with vibrations is from one snapshot, so its difference from the gap at rest is noisy. A gap is at Γ. It passes over one filled level for every 20 anions, and up to as many empty ones that are spread over fewer than ten atoms. The optical permittivity is from r²SCAN in VASP.", "check_against_measurements": {"summary": "Barriers for holes were compared with 18 photoemission values from three groups, mostly of simple oxides on GaN. A change of insulator within one group's values was 0.63 eV off, against 1.03 eV for predicting no change, but among the metal oxides alone it was hardly better than predicting no change. Barriers for electrons failed the same check (1.6 eV off, no better than no change), and oxynitrides, the interface's own dipole and the other properties are unchecked.", "properties": {"barrier for holes": {"bar": "missed, with an error in a change of 0.63 eV, where 0.5 was allowed and predicting no change gives 1.03", "least_change_taken_as_resolved": "0.65 eV"}}, "failed": {"barrier for electrons": "an error in a change of 1.63 eV, against a bar of 0.50 and 1.60 for predicting no change"}}, "known_limit": "Against 12 measured cases on GaN and SiC, ten of this method's conduction edges were within about 0.8 eV, as often high as low. MgO's was about 3 eV too low, and that of an oxide of Al and Ti 1.5 eV too high. So a change in the barrier for electrons between insulators was no better than predicting none.", "caveats": ["By our own rule, a cell is partly crystallised if its cations' strongest Bragg peak is over half a perfect crystal's. Glassy ones have 0.15 to 0.4 of it, and some lie between.", "The hybrid's gaps of these glasses can miss those of real films by about 2 eV either way. Silica's is 9.9 eV against a measured 8.9 (Afanas'ev and Stesmans, 2000), and MgO's barriers on GaN are 2.3 eV for holes and 0.1 for electrons, against a measured 1.2 and 2.8 (Supardan and colleagues, 2019)."], "quench_ps": 15.3, "partly_crystallised": false, "density_g_cm3": 5.566, "optical_permittivity_zz": 4.245, "gap_ev": {"r2scan": 1.793, "hse06": 2.973, "dielectric_dependent_pbe0": 3.559, "dielectric_dependent_pbe0_with_vibrations": 3.413}, "cations": {"Zn": {"anions_around": 4.224, "median_bond_angstrom": 2.003}, "Zr": {"anions_around": 6.333, "median_bond_angstrom": 2.137}}, "largest_force_left_ev_angstrom": 0.056, "structure_from_learned_potential": {"lattice_angstrom": [[11.81, 0.0, 0.0], [0.0, 11.81, 0.0], [0.0, 0.0, 11.81]], "sites_fractional": [["O", 0.4358, 0.5369, 0.5663], ["O", 0.9874, 0.8419, 0.1045], ["O", 0.1042, 0.8256, 0.8769], ["Zn", 0.446, 0.5037, 0.1533], ["O", 0.3357, 0.8136, 0.5095], ["Zn", 0.7132, 0.718, 0.3446], ["Zn", 0.7325, 0.9722, 0.3781], ["Zr", 0.1801, 0.7487, 0.4666], ["Zr", 0.2756, 0.8438, 0.9159], ["O", 0.999, 0.0558, 0.6523], ["O", 0.4496, 0.3171, 0.1213], ["Zn", 0.3441, 0.8233, 0.2051], ["Zn", 0.7578, 0.579, 0.1503], ["O", 0.9425, 0.7382, 0.7319], ["Zn", 0.5809, 0.9078, 0.6701], ["Zn", 0.1072, 0.8894, 0.2125], ["O", 0.3454, 0.7025, 0.8383], ["Zn", 0.9351, 0.8221, 0.8679], ["O", 0.2054, 0.6676, 0.6369], ["Zn", 0.5386, 0.1182, 0.5], ["Zn", 0.8229, 0.8491, 0.1225], ["O", 0.5804, 0.8985, 0.8341], ["O", 0.6719, 0.2445, 0.1596], ["O", 0.0444, 0.0812, 0.8926], ["O", 0.511, 0.845, 0.2762], ["Zn", 0.3131, 0.3322, 0.7402], ["O", 0.5199, 0.7515, 0.6618], ["O", 0.382, 0.4621, 0.3025], ["Zn", 0.9876, 0.5517, 0.3173], ["O", 0.1263, 0.4488, 0.2832], ["O", 0.5734, 0.6821, 0.4377], ["O", 0.7535, 0.9316, 0.6703], ["Zn", 0.7177, 0.3183, 0.5615], ["Zn", 0.0733, 0.0135, 0.5102], ["Zn", 0.7393, 0.0905, 0.1187], ["O", 0.0785, 0.8543, 0.5593], ["O", 0.846, 0.0722, 0.458], ["O", 0.0824, 0.2495, 0.4776], ["Zn", 0.7195, 0.4983, 0.843], ["Zn", 0.8921, 0.1606, 0.8931], ["Zn", 0.2038, 0.2059, 0.5794], ["Zn", 0.1263, 0.0356, 0.7606], ["Zn", 0.9224, 0.5852, 0.5533], ["O", 0.2567, 0.2096, 0.9836], ["O", 0.96, 0.2229, 0.2752], ["Zn", 0.082, 0.7205, 0.0411], ["Zn", 0.5484, 0.7275, 0.1449], ["O", 0.8137, 0.4268, 0.1089], ["O", 0.7598, 0.1262, 0.8041], ["O", 0.2381, 0.1796, 0.7437], ["O", 0.6404, 0.4553, 0.5131], ["O", 0.9925, 0.4935, 0.6733], ["Zn", 0.2688, 0.5262, 0.5728], ["O", 0.3376, 0.4316, 0.869], ["Zn", 0.1027, 0.4816, 0.0821], ["O", 0.2531, 0.2108, 0.2646], ["Zn", 0.9163, 0.2644, 0.438], ["Zn", 0.9889, 0.5868, 0.8111], ["Zn", 0.8271, 0.3034, 0.2135], ["Zr", 0.8342, 0.089, 0.6243], ["O", 0.4812, 0.3287, 0.7003], ["O", 0.8041, 0.9818, 0.2251], ["Zn", 0.7676, 0.469, 0.4043], ["O", 0.0568, 0.3332, 0.0497], ["O", 0.5064, 0.1614, 0.8812], ["O", 0.0737, 0.6166, 0.1723], ["Zn", 0.3582, 0.7238, 0.6661], ["O", 0.3961, 0.6616, 0.2239], ["O", 0.7581, 0.3057, 0.3751], ["O", 0.2286, 0.3756, 0.6055], ["Zn", 0.9493, 0.8241, 0.4225], ["Zn", 0.8952, 0.3685, 0.7217], ["O", 0.4839, 0.2598, 0.4217], ["O", 0.5865, 0.5833, 0.7896], ["Zn", 0.3284, 0.9583, 0.599], ["Zn", 0.11, 0.2394, 0.91], ["O", 0.6045, 0.0702, 0.3527], ["Zn", 0.4929, 0.4546, 0.8308], ["O", 0.9373, 0.4462, 0.4504], ["Zn", 0.9294, 0.0606, 0.3001], ["O", 0.8833, 0.136, 0.0547], ["Zn", 0.1076, 0.788, 0.7093], ["Zr", 0.2348, 0.5844, 0.2507], ["Zn", 0.2637, 0.086, 0.1001], ["Zn", 0.4416, 0.5898, 0.3889], ["Zn", 0.5098, 0.9474, 0.9762], ["O", 0.7148, 0.7396, 0.1717], ["O", 0.2519, 0.9253, 0.7403], ["O", 0.7689, 0.6389, 0.5947], ["O", 0.8144, 0.5863, 0.3083], ["Zn", 0.3861, 0.3019, 0.2848], ["O", 0.8602, 0.5373, 0.9005], ["O", 0.9633, 0.3034, 0.852], ["O", 0.4775, 0.7874, 0.0082], ["O", 0.107, 0.0457, 0.1378], ["Zn", 0.4847, 0.8339, 0.4372], ["Zn", 0.9147, 0.4033, 0.9797], ["O", 0.5805, 0.0444, 0.0857], ["Zn", 0.6447, 0.3907, 0.074], ["Zn", 0.2641, 0.5742, 0.9131], ["Zr", 0.6017, 0.6081, 0.6017], ["Zn", 0.528, 0.1971, 0.0447], ["Zn", 0.7288, 0.9635, 0.8451], ["O", 0.8704, 0.2577, 0.5996], ["Zn", 0.5245, 0.7299, 0.8576], ["O", 0.3434, 0.997, 0.2204], ["Zn", 0.819, 0.7912, 0.6234], ["O", 0.3448, 0.9942, 0.9608], ["O", 0.4897, 0.9725, 0.5526], ["O", 0.1022, 0.5866, 0.9345], ["O", 0.2527, 0.5961, 0.4236], ["O", 0.649, 0.1716, 0.6127], ["O", 0.2398, 0.0619, 0.5017], ["O", 0.2794, 0.5069, 0.0828], ["O", 0.2312, 0.8038, 0.0724], ["O", 0.0354, 0.9502, 0.3572], ["Zn", 0.2755, 0.072, 0.3461], ["Zn", 0.5145, 0.0004, 0.2321], ["Zn", 0.3455, 0.1281, 0.8624], ["O", 0.728, 0.3749, 0.7279], ["Zn", 0.4852, 0.3784, 0.5364], ["Zn", 0.3188, 0.3529, 0.0239], ["O", 0.0131, 0.6724, 0.4392], ["Zn", 0.1285, 0.2961, 0.3251], ["Zr", 0.619, 0.2425, 0.7785], ["O", 0.5946, 0.5449, 0.11], ["O", 0.6144, 0.3674, 0.914], ["O", 0.7891, 0.8304, 0.4421], ["O", 0.8337, 0.9061, 0.9534], ["O", 0.2002, 0.7739, 0.2969], ["Zn", 0.621, 0.2335, 0.3185], ["Zn", 0.9919, 0.9906, 0.0215], ["Zn", 0.0652, 0.398, 0.5574], ["Zn", 0.0313, 0.1925, 0.1268]]}, "structure_after_r2scan": {"lattice_angstrom": [[11.469, 0.2, 0.094], [0.2, 12.204, -0.055], [0.094, -0.055, 11.641]], "sites_fractional": [["O", 0.4412, 0.5461, 0.5731], ["O", 0.9836, 0.8292, 0.0871], ["O", 0.1181, 0.858, 0.8624], ["Zn", 0.4474, 0.4949, 0.1441], ["O", 0.3247, 0.8224, 0.5145], ["Zn", 0.6988, 0.7172, 0.3193], ["Zn", 0.74, 0.9818, 0.3675], ["Zr", 0.1621, 0.757, 0.4692], ["Zr", 0.2917, 0.8477, 0.9236], ["O", 0.0108, 0.0662, 0.6597], ["O", 0.4439, 0.3204, 0.12], ["Zn", 0.3482, 0.821, 0.2149], ["Zn", 0.7684, 0.5731, 0.1201], ["O", 0.9304, 0.739, 0.7842], ["Zn", 0.5922, 0.9067, 0.6631], ["Zn", 0.1109, 0.8772, 0.1984], ["O", 0.3422, 0.7053, 0.8305], ["Zn", 0.9489, 0.8325, 0.9131], ["O", 0.1967, 0.6799, 0.6339], ["Zn", 0.5369, 0.1202, 0.4994], ["Zn", 0.8138, 0.8521, 0.1253], ["O", 0.5914, 0.8986, 0.8307], ["O", 0.6625, 0.2389, 0.1554], ["O", 0.043, 0.0883, 0.9034], ["O", 0.513, 0.8417, 0.2742], ["Zn", 0.3075, 0.334, 0.7271], ["O", 0.5258, 0.757, 0.6607], ["O", 0.389, 0.4673, 0.304], ["Zn", 0.9815, 0.5506, 0.3124], ["O", 0.1376, 0.4462, 0.2895], ["O", 0.571, 0.6828, 0.4347], ["O", 0.7671, 0.9377, 0.6656], ["Zn", 0.7154, 0.3229, 0.5583], ["Zn", 0.0506, 0.986, 0.5144], ["Zn", 0.738, 0.0883, 0.1121], ["O", 0.0222, 0.8361, 0.5693], ["O", 0.8658, 0.0591, 0.4565], ["O", 0.086, 0.2606, 0.4885], ["Zn", 0.7128, 0.4873, 0.8532], ["Zn", 0.8913, 0.1716, 0.894], ["Zn", 0.1479, 0.175, 0.6095], ["Zn", 0.1149, 0.0019, 0.7801], ["Zn", 0.9151, 0.5833, 0.5471], ["O", 0.2634, 0.1996, 0.9905], ["O", 0.9771, 0.2163, 0.279], ["Zn", 0.0879, 0.7031, 0.0458], ["Zn", 0.5453, 0.7097, 0.1237], ["O", 0.8147, 0.4109, 0.1168], ["O", 0.7619, 0.1318, 0.8024], ["O", 0.2245, 0.2013, 0.7531], ["O", 0.6503, 0.4648, 0.5112], ["O", 0.9793, 0.4996, 0.6784], ["Zn", 0.2697, 0.5413, 0.5792], ["O", 0.333, 0.4305, 0.8625], ["Zn", 0.1153, 0.4544, 0.12], ["O", 0.2614, 0.2054, 0.2707], ["Zn", 0.9221, 0.2731, 0.4341], ["Zn", 0.9567, 0.5813, 0.8241], ["Zn", 0.8327, 0.2775, 0.2015], ["Zr", 0.8337, 0.094, 0.6219], ["O", 0.4816, 0.3317, 0.6931], ["O", 0.8238, 0.9897, 0.2145], ["Zn", 0.7635, 0.464, 0.3802], ["O", 0.0699, 0.332, 0.0427], ["O", 0.502, 0.1612, 0.8773], ["O", 0.0742, 0.6046, 0.1714], ["Zn", 0.3587, 0.7305, 0.6595], ["O", 0.4011, 0.6581, 0.2122], ["O", 0.7594, 0.3043, 0.3708], ["O", 0.2325, 0.3977, 0.5983], ["Zn", 0.9275, 0.8098, 0.4084], ["Zn", 0.8974, 0.3657, 0.7133], ["O", 0.4847, 0.2665, 0.4255], ["O", 0.5889, 0.5817, 0.7837], ["Zn", 0.3293, 0.9647, 0.6025], ["Zn", 0.1208, 0.235, 0.8929], ["O", 0.6043, 0.0754, 0.3474], ["Zn", 0.4892, 0.4591, 0.8139], ["O", 0.936, 0.4493, 0.4481], ["Zn", 0.96, 0.0535, 0.2942], ["O", 0.88, 0.1652, 0.0626], ["Zn", 0.1047, 0.7302, 0.7593], ["Zr", 0.2419, 0.5903, 0.2551], ["Zn", 0.2676, 0.0827, 0.1094], ["Zn", 0.4455, 0.5888, 0.3942], ["Zn", 0.5215, 0.9433, 0.9769], ["O", 0.7145, 0.7328, 0.1442], ["O", 0.2887, 0.9683, 0.7629], ["O", 0.7791, 0.6677, 0.5979], ["O", 0.8069, 0.5834, 0.2911], ["Zn", 0.3845, 0.3087, 0.2871], ["O", 0.8423, 0.5378, 0.9354], ["O", 0.9638, 0.3075, 0.849], ["O", 0.4741, 0.7882, 0.9947], ["O", 0.0966, 0.0422, 0.1505], ["Zn", 0.4831, 0.8341, 0.4383], ["Zn", 0.9173, 0.3951, 0.9844], ["O", 0.5777, 0.043, 0.088], ["Zn", 0.6453, 0.3823, 0.0752], ["Zn", 0.2667, 0.5721, 0.9115], ["Zr", 0.6154, 0.6162, 0.5979], ["Zn", 0.5188, 0.1928, 0.0448], ["Zn", 0.7358, 0.9722, 0.8393], ["O", 0.8716, 0.2546, 0.595], ["Zn", 0.5301, 0.7318, 0.8425], ["O", 0.335, 0.9895, 0.2342], ["Zn", 0.8631, 0.802, 0.6453], ["O", 0.3513, 0.9903, 0.9823], ["O", 0.4939, 0.9743, 0.5477], ["O", 0.1061, 0.6225, 0.901], ["O", 0.2571, 0.6107, 0.428], ["O", 0.6534, 0.1736, 0.6072], ["O", 0.214, 0.0489, 0.5101], ["O", 0.2797, 0.5065, 0.0778], ["O", 0.2265, 0.8045, 0.0744], ["O", 0.0439, 0.9192, 0.3555], ["Zn", 0.264, 0.0718, 0.3583], ["Zn", 0.5111, 0.9952, 0.2367], ["Zn", 0.3401, 0.1071, 0.8557], ["O", 0.7269, 0.374, 0.7284], ["Zn", 0.4825, 0.3902, 0.5329], ["Zn", 0.3178, 0.3466, 0.0099], ["O", 0.0107, 0.6672, 0.4297], ["Zn", 0.1386, 0.2976, 0.3367], ["Zr", 0.6142, 0.2444, 0.7789], ["O", 0.5962, 0.5406, 0.0926], ["O", 0.6054, 0.3646, 0.9131], ["O", 0.7681, 0.833, 0.4043], ["O", 0.8306, 0.9406, 0.9679], ["O", 0.2011, 0.7629, 0.2945], ["Zn", 0.6193, 0.2336, 0.3172], ["Zn", 0.9757, 0.0102, 0.0351], ["Zn", 0.0726, 0.4099, 0.5565], ["Zn", 0.0497, 0.1985, 0.1233]]}, "run_times": ["r²SCAN and HSE06 on the channel's crystal in our DFT code (8 atoms): 8 s on 16 vCPUs (Intel Xeon).", "melt, quench and vibrations of the glass with PET-MAD, 6 runs (134 atoms): 2,871 to 3,085 s each on 4 vCPUs (AMD EPYC).", "r²SCAN relaxation of the glass in our DFT code, 6 runs (134 atoms): 192 to 820 s each on 16 vCPUs (AMD EPYC, Intel Xeon).", "levels of the glass in our DFT code, once with HSE06 and twice with dielectric-dependent PBE0, 6 runs (134 atoms): 472 to 1,155 s each on 16 vCPUs (AMD EPYC, Intel Xeon).", "melt and quench of the insulator on the channel with PET-MAD, 10 runs (306 atoms): 1,119 to 6,105 s each on 16 vCPUs (AMD EPYC, Intel Xeon).", "r²SCAN relaxation of the stack in our DFT code, 10 runs (402 atoms): 207 to 806 s each on 16 vCPUs (AMD EPYC, Intel Xeon)."]}